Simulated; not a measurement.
{"formula": "NiCrSbO6", "space_group": "P4_2nm", "property": "relaxed structure and formation energy", "method": {"name": "r²SCAN+U (U = 2.4 eV on Ni and 1 eV on Cr)", "program": "dft", "known_error": "On oxides and halides with a U in our tests, it missed measured formation enthalpies by 0.03 eV per atom and volumes by 1% on average. Its competing phases and elements may have used any of our builds. Put on one zero, their energies agreed within 0.13 meV per atom in nine of ten, but about one magnetic run in fifty ended in another state."}, "notes": ["A learned potential took the relaxation's first steps, and DFT finished it. No distortion of lower symmetry was looked for, except any that an order of spins or orbitals brings, so the crystal may be unstable against one.", "The values with spin–orbit coupling rest on a further run, with no atom moved and the spins started along c. All the others leave it out.", "The hull is built from a list of measured and predicted phases of these elements, in the same method. Most of those were relaxed by a learned potential and then loosely by DFT, which in a few left the potential's cell as it was.", "The energies of the metals with a U, and of O₂, F₂ and Cl₂, each have a shift that is fitted to measured formation enthalpies.", "A label such as O1 counts that element's sites, in the structure's order.", "The formation energy is relative to Ni's fitted energy, Cr's fitted energy, rhombohedral Sb and O₂'s fitted energy.", "Our list of phases has no other structure of this formula, so none was compared.", "Its gap is called direct or indirect in the zone of the magnetic cell, which is twice as large as the crystal's primitive cell and folds its bands.", "In our tests on oxides, the gap in r²SCAN with a U missed measured ones by 0.5 eV on average, and was about as often too wide as too narrow.", "r²SCAN+U can choose the wrong magnetic order, or give one to a crystal that really has none."], "caution": "Some of these results are doubtful; see the notes after them.", "structure": {"cell": {"a": 4.518, "c": 9.051}, "sites": [["Ni", "2a", 0, 0, 0], ["Cr", "2a", 0, 0, 0.3359], ["Sb", "2a", 0, 0, 0.6671], ["O", "4c", 0.1902, 0.1902, 0.4921], ["O", "4c", 0.1942, 0.1942, 0.1741], ["O", "4c", 0.2109, 0.2109, 0.8299]], "relaxed_in": "r²SCAN+U (U = 2.4 eV on Ni and 1 eV on Cr)", "before_relaxation": {"source": "a calculated one from the Alexandria database", "space_group": "P4_2nm", "cell": {"a": 4.59, "c": 9.207}, "sites": [["Ni", "2a", 0, 0, 0], ["Cr", "2a", 0, 0, 0.3331], ["Sb", "2a", 0, 0, 0.6671], ["O", "4c", 0.1916, 0.1916, 0.4948], ["O", "4c", 0.1934, 0.1934, 0.1723], ["O", "4c", 0.2054, 0.2054, 0.8314]]}}, "values": {"formation_energy_eV_per_atom": -1.556, "energy_above_hull_meV_per_atom": 122, "band_gap_eV": 0.22, "gap_is_direct": false, "least_direct_gap_eV": 0.25, "density_g_per_cm3": 5.9, "volume_Å3_per_atom": 10.27, "magnetic_order": "antiferromagnetic", "kind_of_order_is_decided_in_this_method": true, "net_moment_μB_per_formula_unit": 0.0, "formation_energy_with_spin_orbit_eV_per_atom": -1.551, "band_gap_with_spin_orbit_eV": 0.21, "dimensions_of_bonding": 3, "is_polar": true, "nearest_neighbours_Å": {"Cr–O": 1.85, "Sb–O": 1.95, "Ni–O": 1.98}, "neighbours": {"Ni": "6 O (2 at 1.98, 2 at 2.01 and 2 at 2.05 Å) [NiO₆ octahedron, angles 76 to 101°]", "Cr": "6 O (2 at 1.85, 2 at 1.86 and 2 at 1.92 Å) [CrO₆ octahedron, angles 81 to 99°]", "Sb": "6 O (2 at 1.95 and 4 at 2.00 Å) [SbO₆ octahedron, angles 75 to 100°]", "O1": "1 Cr at 1.86 Å, 1 Ni at 1.98 Å and 1 Sb at 2.00 Å", "O2": "1 Cr at 1.92 Å, 1 Sb at 1.95 Å and 1 Ni at 2.01 Å", "O3": "1 Cr at 1.85 Å, 1 Sb at 2.00 Å and 1 Ni at 2.05 Å"}, "shortest_distances_of_other_pairs_Å": {"Cr–Sb": 3.0, "Ni–Sb": 3.01, "Ni–Cr": 3.04}, "lowest_mixture_of_other_formulas": [{"formula": "NiCrO4", "space_group": "Cmcm", "share_of_atoms": 0.444, "formation_energy_eV_per_atom": -1.564, "structure_is_from": "the Materials Project"}, {"formula": "NiSb2O6", "space_group": "P4_2/mnm", "share_of_atoms": 0.333, "formation_energy_eV_per_atom": -1.619, "structure_is_from": "the Materials Project"}, {"formula": "CrSbO4", "space_group": "I4_1md", "share_of_atoms": 0.222, "formation_energy_eV_per_atom": -1.996, "structure_is_by_analogy": true}], "energy_above_that_mixture_meV_per_atom": 122}, "notes_on_the_results": {"notes": ["Through its 6 O, Ni shares edges with 1 Cr and 1 Sb, and corners with 4 Cr and 4 Sb. Through its 6 O, Cr shares edges with 1 Ni and 1 Sb, and corners with 4 Ni and 4 Sb. Through its 6 O, Sb shares edges with 1 Ni and 1 Cr, and corners with 4 Ni and 4 Cr.", "Occupations of the d shells' natural orbitals, out of 1 for each spin, with U = 1 eV on Cr and 2.4 eV on Ni: Ni, majority 0.99 × 3, 0.96, 0.95 and minority 0.99 × 2, 0.97, 0.17, 0.16; Cr, majority 0.97, 0.57, 0.47, 0.45, 0.39 and minority 0.37, 0.36, 0.26, 0.23, 0.13.", "The electrons with a U may settle in several states, and this is the lowest that a search found in this cell.", "Spin–orbit coupling changes the gap by at most a third, and on average narrows the direct gaps by under a third of the least one, so the bands are taken not to be inverted by it. Its band edges weren't searched for again with spin–orbit coupling, so its gap with that may be too wide."]}, "run_times": {"relaxation_and_ground_state": ["The learned potential PET-OMat, first guess at the structure, which DFT may not use (18 atoms): 9 s on 4 vCPUs (Intel Xeon).", "r²SCAN+U single point, 22 runs: from 21 s (18 atoms, 75 k-points, spin-polarised) to 67 s (18 atoms, 144 k-points, spin-polarised, light settings) on 4 vCPUs (Intel Xeon), summing to 14 min.", "r²SCAN+U single point, 19 runs (spin-polarised): from 10 s (36 atoms, 72 k-points, light settings) to 1.8 min (72 atoms, 48 k-points, light settings) on 16 vCPUs, summing to 13 min.", "r²SCAN+U search for the lowest filling of the orbitals, 3 runs (spin-polarised, light settings): from 49 s (18 atoms, 18 k-points) to 80 s (18 atoms, 16 k-points) on 4 vCPUs (Intel Xeon), summing to 3.0 min.", "r²SCAN+U relaxation, 9 runs (spin-polarised): from 23 s (18 atoms, 192 k-points, 7 steps) to 1.9 min (36 atoms, 60 k-points, 7 steps) on 16 vCPUs, summing to 9.5 min.", "r²SCAN+U single point with band energies, 3 runs (36 atoms, spin-polarised): from 12 s (32 k-points, bands at 12 k-points) to 55 s (100 k-points, bands at 23 k-points) on 16 vCPUs, summing to 2.0 min.", "r²SCAN+U+SOC single point with band energies (36 atoms, 32 k-points, bands at 12 k-points): 81 s on 16 vCPUs (Intel Xeon).", "Together these used 8.0 vCPU-hours."]}}